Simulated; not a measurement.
{"formula": "TiNbAs2", "space_group": "P-3m1", "property": "magnetic ground state among collinear orders", "method": {"name": "r²SCAN", "program": "dft", "known_error": "On metals with no moment on V to Ni or in an f shell in our tests, it told rightly whether a magnet has a net moment or is an antiferromagnet in 4 of 7, gave moments to 7 of 18 that have no magnetic order, and made weak magnets' moments several times too large. Its competing phases and elements may have used any of our builds. Put on one zero, their energies agreed within 0.13 meV per atom in nine of ten, but about one magnetic run in fifty ended in another state."}, "notes": ["The moments are spins alone, and a site's is that within a sphere whose radius is about 0.4 of its atom's shortest bond.", "r²SCAN can give a metal moments that are too large, or that the real one lacks, and can choose the wrong order."], "caution": "Some of these results are doubtful; see the notes after them.", "structure": {"cell": {"a": 3.546, "c": 6.526}, "sites": [["Ti", "1a", 0, 0, 0], ["Nb", "1b", 0, 0, 0.5], ["As", "2d", "1/3", "2/3", 0.2454]], "relaxed_in": "r²SCAN", "starting_structure": "a calculated one from the Alexandria database"}, "values": {"magnetic_order": "antiferromagnetic", "kind_of_order_is_decided_in_this_method": false, "net_moment_μB_per_formula_unit": 0.0, "site_moments_μB": {"Ti": [0.64, -0.64]}, "list_of_orders": [{"order": "parallel spins (0.3 μB on Nb)", "energy_meV_per_magnetic_atom": 0}, {"order": "the ground state's order (spins opposed in none of the Ti–Ti pairs at 3.54 Å and all at 6.54 Å)", "energy_meV_per_magnetic_atom": 3.5}, {"order": "spins opposed in 1/3 of the Ti–Ti pairs at 3.54 Å and none at 6.54 Å (0.4 μB on Ti and 0.2 μB on Nb)", "energy_meV_per_magnetic_atom": 25}, {"order": "spins opposed in 2/3 of the Ti–Ti pairs at 3.54 Å and all at 6.54 Å (0.2 μB on Ti)", "energy_meV_per_magnetic_atom": 31}]}, "ground_state": {"method": "r²SCAN", "program": "dft", "energy_above_hull_meV_per_atom": 83}, "notes_on_the_results": {"notes": ["By their coarse meshes of k-points, the list's energies can be several meV off.", "The magnetic order is undecided, since the lowest states are too close to rank with confidence. One of them has a net moment of 1.2 μB per formula unit, and the values are for another. Spins are parallel out to 6.14 Å, and opposed in all of the Ti–Ti pairs at 6.53 Å and in none at 7.09 Å. The spins form alternating (001) layers, 6.5 Å apart.", "This is the lowest state found from 12 collinear starts. The list's distances and energies, per Ti, are from rougher runs with fewer k-points, on the structure relaxed from parallel spins. With the two compared states relaxed and with the full k-points, this state lies 2.8 meV per Ti below parallel spins. The list leaves out the state without moments, which lies at +32."]}}